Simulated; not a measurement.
{"formula": "Ca3Pt2Zn3", "space_group": "Pnma", "property": "plasma frequency and Fermi velocity", "method": {"name": "r²SCAN", "program": "The DFT code and BoltzTraP2 26.3.1", "known_error": "In our tests on 28 metals, its plasma frequencies missed the measured ones by 13% in the median and were mostly too high, most of all in the magnets Fe and FeSn, at 1.7 and 2.6 times the measured."}, "notes": ["BoltzTraP2 interpolated the bands from 2580 irreducible k-points. The sums over the Fermi surface are at 300 K, without spin–orbit coupling. The plasma frequency is Drude's, unscreened. All electrons are taken to have one mean free path λ, which isn't calculated. Correlations that make electrons heavier are left out."], "structure": {"cell": {"a": 7.941, "b": 15.333, "c": 5.695}, "sites": [["Ca", "4c", 0.1782, 0.25, 0.1255], ["Ca", "8d", 0.0405, 0.1074, 0.6139], ["Pt", "8d", 0.1169, 0.6062, 0.8835], ["Zn", "4c", 0.334, 0.25, 0.598], ["Zn", "8d", 0.1738, 0.0362, 0.107]], "relaxed_in": "r²SCAN", "starting_structure": "a calculated one from the Alexandria database"}, "values": {"plasma_frequency_eV": 2.31, "rms_fermi_velocity_1e5_m_per_s": 3.43, "resistivity_times_mean_free_path_1e-16_ohm_m2": 33.8, "lowest_plasma_frequency_eV": 1.97, "highest_plasma_frequency_eV": 2.49, "resistivity_times_mean_free_path_along_best_axis_1e-16_ohm_m2": 29.5, "resistivity_times_mean_free_path_along_worst_axis_1e-16_ohm_m2": 43.1}, "ground_state": {"method": "r²SCAN", "program": "dft", "energy_above_hull_meV_per_atom": 6, "magnetic_order": "none"}, "notes_on_the_results": {"notes": ["The plasma frequency is 2.49 eV along b, 2.44 along a and 1.97 along c, with a root mean square of 2.31. On their own k-mesh, these sums have 0.38 states per eV and atom at the Fermi level.", "The resistivity times λ is 29.5 × 10⁻¹⁶ Ω m² along b, 31.6 along a and 43.1 along c, with a harmonic mean of 33.8."]}, "run_times": {"this_property": ["r²SCAN single point with band energies, 15 runs (32 atoms, 64 k-points): from 28 s (bands at 64 k-points) to 8.5 min (bands at 320 k-points) on 16 vCPUs, summing to 68 min.", "BoltzTraP2, band interpolation and Boltzmann transport, 6 runs (32 atoms, 12 bands): from 2 s (30 irreducible k-points) to 39 s (2,580 irreducible k-points) on 4 vCPUs (AMD EPYC), summing to 58 s.", "Together these used 18 vCPU-hours."]}}